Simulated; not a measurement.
{"formula": "YbIn3", "space_group": "Pm-3m", "property": "sound speeds, the Debye temperature, and rough estimates of the thermal conductivity", "method": {"name": "Christoffel's equation for sound, starting from the crystal as relaxed in vdW-DF2", "program": "VASP 6.6.1", "run_in": "vdW-DF2", "by_quantity": ["Debye temperature, longitudinal speed of sound, transverse speed of sound: vdW-DF2, from the elastic constants"], "in_general": "The elastic constants, from strained cells in the ground state's own method, give the speeds and the Debye temperature. Cahill's model gives the conductivity of a glass, and Slack's formula a rough one for the crystal, with no scattering calculated and the anharmonicity guessed from Poisson's ratio. In our test on 51 measured crystals, with r²SCAN's elastic constants, Slack's was typically off by a factor of 2.6, either way. The ground state's own program gives the stresses. Our own scripts fit the elastic constants to them, and apply the published formulas."}, "values": {"longitudinal_sound_speed_of_a_polycrystal_in_km/s": 2.39, "shear_sound_speed_of_a_polycrystal_in_km/s": 1.28, "Debye_mean_of_the_sound_speeds_in_km/s": 1.43, "highest_sound_speed_in_any_direction_in_km/s": 2.48, "lowest_sound_speed_in_any_direction_in_km/s": 1.12, "acoustic_impedance_of_a_polycrystal_in_MRayl": 17.7, "Debye_temperature_from_the_elastic_constants_in_K": 138, "least_lattice_thermal_conductivity_at_300_K_by_Cahill's_model_in_W/(m_K)": 0.29, "lattice_thermal_conductivity_at_300_K_by_Slack's_formula_in_W/(m_K)": null}, "structure": {"cell": {"a": 4.882}, "sites": [["Yb", "1a", 0, 0, 0], ["In", "3c", 0, 0.5, 0.5]], "relaxed_in": "vdW-DF2", "starting_structure": "a measured one from the Crystallography Open Database"}, "notes_on_the_results": {"notes": ["Sound, from the elastic constants by VASP's vdW-DF2: in a polycrystal 2.39 km/s lengthwise and 1.28 in shear, from a bulk modulus of 26.0 GPa, a shear modulus of 12.1 GPa and a density of 7.39 g/cm³. Its acoustic impedance is 17.7 MRayl.", "The three waves' speeds in km/s are 2.28, 1.41 and 1.41 along a. Over all directions they range from 1.12 to 2.48.", "Debye temperature: 138 K, from a mean speed of 1.43 km/s, which is over the single crystal's directions and weights the slowest waves most.", "Cahill's model gives 0.29 W/(m K) at 300 K for the conductivity that its lattice would have as a glass, which is roughly the least that it could have.", "In vdW-DF2 it is a metal, whose electrons carry and scatter heat, so Slack's estimate is left out."]}, "run_times": {"this_calculation": ["The learned potential PET-OMat, finite-difference Hessian to precondition DFT's relaxation, 2 runs (4 atoms): 1 s each on 4 vCPUs (Intel Xeon).", "VASP, vdW-DF2 relaxation in a fixed cell for the elastic constants, 2 runs (4 atoms, 15×15×15 k-mesh, 1 step): 7.2 to 11 min each on 16 vCPUs (Intel Xeon).", "Together these used 4.8 vCPU-hours."]}}